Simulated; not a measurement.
{"formula": "AcB2O4Br", "space_group": "P-1", "property": "relaxed structure and formation energy", "method": {"name": "r²SCAN", "program": "dft", "known_error": "On oxides and halides in our tests, it missed measured formation enthalpies by 0.07 eV per atom and volumes by 1% on average."}, "notes": ["A learned potential took the relaxation's first steps, and DFT finished it. No distortion of lower symmetry was looked for, except any that an order of spins or orbitals brings, so the crystal may be unstable against one.", "The values with spin–orbit coupling rest on a further run, with no atom moved. All the others leave it out.", "The hull is built from a list of measured and predicted phases of these elements, in the same method. Most of those were relaxed by a learned potential and then loosely by DFT, which in a few left the potential's cell as it was.", "A label such as B1 counts that element's sites, in the structure's order.", "Our list of phases has no other structure of this formula, so none was compared.", "Actinium has no stable isotope, so this crystal is radioactive.", "The gap in r²SCAN is typically 20 to 30% too narrow, by our tests."], "structure": {"cell": {"a": 4.308, "b": 6.789, "c": 8.736, "alpha": 81.81, "beta": 89.7, "gamma": 72.13}, "sites": [["Ac", "2i", 0.2211, 0.0301, 0.2155], ["B", "2i", 0.1603, 0.3524, 0.8606], ["B", "2i", 0.4415, 0.4401, 0.1803], ["O", "2i", 0.1062, 0.469, 0.1671], ["O", "2i", 0.1603, 0.1583, 0.9181], ["O", "2i", 0.3659, 0.7563, 0.8035], ["O", "2i", 0.4669, 0.3793, 0.8329], ["Br", "2i", 0.1447, 0.2176, 0.5416]], "relaxed_in": "r²SCAN", "before_relaxation": {"source": "a guess, made by putting other elements into another crystal's structure, and relaxing or resizing it with learned potentials", "space_group": "P-1", "cell": {"a": 4.271, "b": 6.784, "c": 8.647, "alpha": 82.01, "beta": 89.43, "gamma": 72.19}, "sites": [["Ac", "2i", 0.2232, 0.0253, 0.2091], ["B", "2i", 0.1577, 0.3571, 0.8583], ["B", "2i", 0.4452, 0.4338, 0.1802], ["O", "2i", 0.108, 0.4631, 0.1681], ["O", "2i", 0.1559, 0.1632, 0.9166], ["O", "2i", 0.3605, 0.7622, 0.8079], ["O", "2i", 0.4661, 0.384, 0.8309], ["Br", "2i", 0.1445, 0.2151, 0.5404]]}}, "values": {"formation_energy_eV_per_atom": -2.916, "energy_above_hull_meV_per_atom": 0, "cohesive_energy_eV_per_atom": 6.49, "band_gap_eV": 5.28, "gap_is_direct": true, "least_direct_gap_eV": 5.28, "density_g_per_cm3": 5.42, "volume_Å3_per_atom": 15.03, "magnetic_order": "none", "formation_energy_with_spin_orbit_eV_per_atom": -2.913, "band_gap_with_spin_orbit_eV": 5.24, "least_direct_gap_with_spin_orbit_eV": 5.24, "dimensions_of_bonding": 3, "is_polar": false, "nearest_neighbours_Å": {"B–O": 1.32, "Ac–O": 2.49, "B–Br": 3.06}, "neighbours": {"Ac": "7 O at 2.49 to 2.90 Å and 3 Br (1 at 3.22, 1 at 3.26 and 1 at 3.32 Å)", "B1": "3 O (1 at 1.34, 1 at 1.38 and 1 at 1.40 Å) and 1 Br at 3.06 Å", "B2": "3 O (1 at 1.32, 1 at 1.39 and 1 at 1.40 Å)", "O1 and O4": "2 B at 1.38 to 1.40 Å (130 to 132° apart) and 1 Ac at 2.78 to 2.84 Å", "O2": "1 B at 1.34 Å and 3 Ac (1 at 2.61, 1 at 2.73 and 1 at 2.90 Å)", "O3": "1 B at 1.32 Å and 2 Ac at 2.49 and 2.61 Å", "Br": "1 B at 3.06 Å and 3 Ac (1 at 3.22, 1 at 3.26 and 1 at 3.32 Å)"}, "shortest_distances_of_other_pairs_Å": {"Ac–B": 3.18}, "lowest_mixture_of_other_formulas": [{"formula": "AcB3O6", "space_group": "P2_1/c", "share_of_atoms": 0.833, "formation_energy_eV_per_atom": -3.0, "structure_is_by_analogy": true}, {"formula": "AcBr3", "space_group": "P6_3/m", "share_of_atoms": 0.167, "formation_energy_eV_per_atom": -2.4, "structure_is_from": "the Materials Project"}], "energy_above_that_mixture_meV_per_atom": -16}, "notes_on_the_results": {"notes": ["Through its 7 O and 3 Br, Ac shares faces with 2 Ac and 1 B, edges with 4 Ac and 2 B, and corners with 5 B. Through its 3 O and 1 Br, B1 shares a face with 1 Ac, an edge with 1 Ac, and corners with 3 Ac and 2 B (B–O–B 130 to 132°). Through its 3 O, B2 shares an edge with 1 Ac, and corners with 2 Ac and 2 B (B–O–B 130 to 132°).", "The formation energy is relative to fcc Ac, α-rhombohedral B, O₂ molecules and solid Br₂.", "The relaxed crystal is itself among the listed phases, one built by analogy with a form of LaB₂O₄Cl.", "No moments survive from a start with parallel spins.", "The band gap is direct, at the zone-boundary point k = (0, 0, 0.5). The valence bands are as high at a point near k = (0.15, 0.08, 0.46), to within 0.01 eV. Here k is in the reciprocal axes of the conventional cell."]}, "run_times": {"relaxation_and_ground_state": ["The learned potential PET-MAD, first guess at the structure, which DFT may not use (16 atoms): 16 s on 4 vCPUs (AMD EPYC).", "r²SCAN single point, 2 runs (16 atoms): 11 s (48 k-points, spin-polarised) and 12 s (180 k-points) on 16 vCPUs (AMD EPYC).", "r²SCAN single point (16 atoms, 30 k-points): 12 s on 4 vCPUs (Intel Xeon).", "r²SCAN relaxation (16 atoms, 48 k-points, 9 steps): 30 s on 16 vCPUs (AMD EPYC).", "r²SCAN single point with band energies (16 atoms, 48 k-points, bands at 152 k-points): 10 s on 16 vCPUs (AMD EPYC).", "r²SCAN single point with band energies (16 atoms, 48 k-points, bands at 8 k-points): 56 s on 4 vCPUs (Intel Xeon).", "r²SCAN+SOC single point with band energies (16 atoms, 30 k-points, bands at 12 k-points): 35 s on 16 vCPUs (AMD EPYC).", "Together these used 32 vCPU-minutes."]}}